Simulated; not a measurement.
{"formula": "RbBa2AcF8", "space_group": "I-4m2", "property": "orbital make-up of the electronic states", "method": {"name": "r²SCAN, with Löwdin's projections of the states", "program": "our DFT code", "known_error": "In our tests on 61 crystals, our DFT code and VASP agreed within 0.05 eV on a centre and 1 point on a share nine times in ten, but another choice of orbitals often changes a share by 10 to 60% of itself, and typically moves a centre by 0.1 eV, or by 0.3 for an early metal's d and 0.7 for a metal's p."}, "notes": ["Our DFT code projects the states on free atoms' orbitals, made orthogonal by Löwdin's method, and our own script averages over energy, so counts and shares are approximate.", "A shell's centre is the mean energy of the middle 80% of its filled states, over all its element's atoms, and its marks are the means around their 10% and 90% points. Its count includes its share of the bonds, so a formally empty shell has one too.", "What a shell has below the lowest energy that is counted, as in the 2s bands of N, O and F, is left out, so its count can be short.", "Energies are from the valence-band top, and states are counted down to −12 eV, or −17 for Rb 4p and Ba 5p. A shell may have gaps between its marks, so its centre is a mean and needn't be a level. Weight in a distant band can pull a mark far out, and the centre too.", "The shares of the highest filled and the lowest empty state are means over any states that are degenerate with them. Those within 0.3 eV can differ, since a flatter band nearby can outweigh that state.", "The empty d shell of Ba is projected on for the shares, and not for the counts.", "The d shells of Ba and Ac are wide enough to take in part of the neighbours' states, so their weight in the filled states can be too high.", "The f shell of Ac is empty in the free atom, so its count is mixed in from other states, and its weight in the filled states depends much on the projection.", "These states are calculated without spin–orbit coupling, which would split Ba 5p and Rb 4p.", "The remaining notes are on the crystal's structure and ground state.", "The gap of a halide in r²SCAN is typically 25 to 35% too narrow, by our tests."], "caution": "Some of these results are doubtful; see the notes after them.", "values": {"filled_shells": {"Rb 4p": {"electrons_per_atom": 6.0, "centre_eV": -6.21, "lower_mark_eV": -6.2, "upper_mark_eV": -5.8}, "Ba 5p": {"electrons_per_atom": 5.9, "centre_eV": -8.11, "lower_mark_eV": -8.2, "upper_mark_eV": -6.8}, "Ac 6d": {"electrons_per_atom": 0.8, "centre_eV": -1.3, "lower_mark_eV": -2.5, "upper_mark_eV": -0.8}, "Ac 5f": {"electrons_per_atom": 0.4, "centre_eV": -0.73, "lower_mark_eV": -3.3, "upper_mark_eV": -0.2}, "F 2p": {"electrons_per_atom": 5.7, "centre_eV": -0.66, "lower_mark_eV": -1.4, "upper_mark_eV": -0.1}}, "shares_within_0.3_eV_of_the_valence_band_top_percent": {"F 2p": 95, "Ac 5f": 1, "the rest": 4}, "shares_within_0.3_eV_of_the_conduction_band_bottom_percent": {"Ba 5d": 10, "F 2p": 3, "Ac 6d": 2, "the rest": 85}, "shares_of_the_highest_filled_state_percent": {"F 2p": 97, "the rest": 3}, "shares_of_the_lowest_empty_state_percent": {"Ba 5d": 7, "Ac 6d": 1, "F 2p": 1, "the rest": 91}}, "structure": {"cell": {"a": 6.155, "c": 12.437}, "sites": [["Rb", "2a", 0, 0, 0], ["Ba", "2b", 0, 0, 0.5], ["Ba", "2c", 0, 0.5, 0.25], ["Ac", "2d", 0, 0.5, 0.75], ["F", "16j", 0.2299, 0.2511, 0.6347]], "relaxed_in": "r²SCAN", "starting_structure": "a calculated one from the Alexandria database"}, "ground_state": {"method": "r²SCAN", "program": "our DFT code", "energy_above_hull_meV_per_atom": 11, "magnetic_order": "none"}, "notes_on_the_results": {"notes": ["The highest energy at which Rb 4p holds most of the states is −6.15 eV, and the next band begins 4.45 eV above that. The highest energy at which Ba 5p holds most of the states is −7.95 eV, and the next band begins 1.70 eV above that.", "The rest of the states lies in shells that aren't named, such as most elements' outer s, or in no orbital, as between the atoms. At the conduction-band bottom it is so large that the named shells are a poor description. Most metals' empty p shells aren't projected on, so their neighbours' counts and shares take in part of that weight."]}, "run_times": {"this_property": ["Our DFT code, r²SCAN single point with density of states, 2 runs (12 atoms, 5×5×5 k-mesh, 10×10×10 k-mesh for the density of states): 22 to 23 s each on 16 vCPUs (AMD EPYC).", "Of these, the runs added for the analysis of the shells (methods run: r²SCAN) used 6.1 vCPU-minutes.", "Of these, the runs added for the analysis of the band edges (methods run: r²SCAN) used 5.9 vCPU-minutes.", "A calculation may also rest on runs that weren't added for it."]}}